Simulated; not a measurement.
{"formula": "V5Mn4Ir", "space_group": "P4/mmm", "property": "Mössbauer parameters", "of": {"nucleus": "193Ir"}, "method": {"name": "r²SCAN", "program": "dft", "known_error": "These runs use the DFT code's usual PAW data, as the ground state did."}, "notes": ["The hyperfine field rests on the calculated magnetic order, leaves out its orbital and dipolar parts, which can be as large, and isn't given as a value. It has hardly been tested at this nucleus, and may be several times off.", "Spin–orbit coupling is left out, which can move the gradients at and beside Ir. In our tests it moved some heavy elements' by next to nothing, and Bi's in Bi₂Se₃ by over half.", "The gradients are those of the magnetic state, whose order, uneven filling of the orbitals or slight distortion can give a site a gradient or an asymmetry that the structure's symmetry forbids.", "The remaining notes are on the crystal's structure and ground state.", "r²SCAN can give a metal moments that are too large, or that the real one lacks, and can choose the wrong order.", "r²SCAN's large moments on V made several metals' volumes over 5% too large in our tests."], "values": {"sites": {"Ir": {"isomer_shift_mm_per_s": 1.2, "quadrupole_splitting_mm_per_s": -0.34, "Vzz_1e21_V_per_m2": -2.19, "asymmetry": 0, "Vzz_axis": "along c", "contact_hyperfine_field_T": null}}}, "structure": {"cell": {"a": 2.97, "c": 15.245}, "sites": [["V", "1a", 0, 0, 0], ["V", "2g", 0, 0, 0.1977], ["V", "2g", 0, 0, 0.3943], ["Mn", "2h", 0.5, 0.5, 0.0985], ["Mn", "2h", 0.5, 0.5, 0.2949], ["Ir", "1d", 0.5, 0.5, 0.5]], "relaxed_in": "r²SCAN", "starting_structure": "a calculated one from the Alexandria database"}, "ground_state": {"method": "r²SCAN", "program": "dft", "energy_above_hull_meV_per_atom": 61, "magnetic_order": "ferrimagnetic"}, "notes_on_the_results": {"notes": ["The parameters are for atoms at rest. Velocities are for the γ ray of 73 keV. The splitting has the sign of eQVzz, for the ground level's tabulated quadrupole moment Q of +751 mb (Stone, IAEA, INDC(NDS)-0833, 2021).", "At Ir the calculation gives a contact hyperfine field of size 95.8 T.", "By Löwdin's projections in the DFT code, Ir's d orbitals hold 7.99 electrons, and dxy + dx²−y² − (dxz + dyz)/2 − dz² is −0.07, with z along the axis of Vzz. These counts move charge from anions to cations, so they compare only between sites with like neighbours, and to about 0.03 electron. A positive imbalance makes Vzz more positive, but uneven p orbitals, which aren't counted, often outweigh it.", "The isomer shift is against Ir metal, from the density at the nucleus by a straight line that is fitted to the measured shifts of 7 sites. So few sites make the known error itself unsure, and five of them are complex ions, which we calculated in salts of our own choice."]}, "run_times": {"this_property": ["r²SCAN single point with electric field gradients (10 atoms, 3,136 k-points, spin-polarised): 80 s on 16 vCPUs (Intel Xeon).", "r²SCAN single point with electric field gradients on a coarser k-mesh as a check (10 atoms, 1,350 k-points, spin-polarised): 5.5 min on 4 vCPUs (Intel Xeon).", "r²SCAN single point (10 atoms, 676 k-points, spin-polarised): 2.3 min on 4 vCPUs (AMD EPYC).", "Together these used 52 vCPU-minutes."]}}